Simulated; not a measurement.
{"material": "amorphous Ti₀.₆Ca₀.₄O₁.₆ on 4H-SiC", "family": "amorphous insulators on GaN and silicon carbide", "design": {"channel": "4H-SiC", "host": "Ti", "guest": "Ca", "share": 0.4, "nitrogen": 0}, "what": "band alignment of amorphous Ti₀.₆Ca₀.₄O₁.₆ on 4H-SiC(0001)", "method": "The line-up is the mean of 10 stacks in r²SCAN, and the insulator's edges are the median of 6 vibrating cells in dielectric-dependent PBE0. All were quenched with the learned potential PET-MAD. The channel's edges are HSE06's, with spin–orbit coupling. The code is our DFT code, but for the channel's lattice and spin–orbit shift and the permittivity, which are VASP's. The interfaces are abrupt, with no interlayer. A stack has a gap if r²SCAN gives it over 0.3 eV at its one k-point. The others are averaged in, and the barriers are unsound if they are the majority. The optical permittivity is from r²SCAN in VASP.", "check_against_measurements": {"summary": "Barriers for holes were compared with 18 photoemission values from three groups, mostly of simple oxides on GaN. A change of insulator within one group's values was 0.63 eV off, against 1.03 eV for predicting no change, but among the metal oxides alone it was hardly better than predicting no change. Barriers for electrons failed the same check (1.6 eV off, no better than no change), and oxynitrides, the interface's own dipole and the other properties are unchecked.", "properties": {"barrier for holes": {"bar": "missed, with an error in a change of 0.63 eV, where 0.5 was allowed and predicting no change gives 1.03", "least_change_taken_as_resolved": "0.65 eV"}}, "failed": {"barrier for electrons": "an error in a change of 1.63 eV, against a bar of 0.50 and 1.60 for predicting no change"}}, "known_limit": "Against 12 measured cases on GaN and SiC, ten of this method's conduction edges were within about 0.8 eV, as often high as low. MgO's was about 3 eV too low, and that of an oxide of Al and Ti 1.5 eV too high. So a change in the barrier for electrons between insulators was no better than predicting none.", "caveats": ["By our own rule, a cell is partly crystallised if its cations' strongest Bragg peak is over half a perfect crystal's. Glassy ones have 0.15 to 0.4 of it, and some lie between.", "The hybrid's gaps of these glasses can miss those of real films by about 2 eV either way. Silica's is 9.9 eV against a measured 8.9 (Afanas'ev and Stesmans, 2000), and MgO's barriers on GaN are 2.3 eV for holes and 0.1 for electrons, against a measured 1.2 and 2.8 (Supardan and colleagues, 2019)."], "percent_of_stacks_with_a_gap": 100.0, "channel_gap_ev": 3.137, "values": {"electron_barrier_ev": -0.069, "hole_barrier_ev": 2.42, "insulator_gap_ev": 5.488, "density_g_cm3": 3.216, "optical_permittivity": 3.808}, "standard_errors_of_sampling": {"electron_barrier_ev": 0.097, "hole_barrier_ev": 0.091, "insulator_gap_ev": 0.058, "density_g_cm3": 0.039, "optical_permittivity": 0.055}, "partly_crystallised_but_counted_with_the_rest": {"stacks": "0 of 10", "cells_of_the_glass": "0 of 6"}, "definitions": "The barrier for holes is the channel's valence edge less the insulator's, and that for electrons is the insulator's conduction edge less the channel's. By our own rule, the glass's valence edge passes over one filled level for every 20 anions, which in oxides usually puts it 0.2 to 0.7 eV under the highest, and with nitrogen can put it further. Its conduction edge passes over up to as many empty levels that are spread over fewer than ten atoms.", "run_times": ["r²SCAN and HSE06 on the channel's crystal in our DFT code (8 atoms): 8 s on 16 vCPUs (Intel Xeon).", "melt, quench and vibrations of the glass with PET-MAD, 6 runs (104 atoms): 1,650 to 1,858 s each on 4 vCPUs (AMD EPYC).", "r²SCAN relaxation of the glass in our DFT code, 6 runs (104 atoms): 216 to 1,390 s each on 16 vCPUs (AMD EPYC, Intel Xeon).", "levels of the glass in our DFT code, once with HSE06 and twice with dielectric-dependent PBE0, 6 runs (104 atoms): 281 to 527 s each on 16 vCPUs (AMD EPYC, Intel Xeon).", "melt and quench of the insulator on the channel with PET-MAD, 10 runs (279 atoms): 1,044 to 2,653 s each on 16 vCPUs (AMD EPYC, Intel Xeon).", "r²SCAN relaxation of the stack in our DFT code, 10 runs (375 atoms): 287 to 959 s each on 16 vCPUs (Intel Xeon)."]}